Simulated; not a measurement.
{"formula": "PuAgAsO", "space_group": "P4/nmm", "property": "band gap", "method": {"name": "HSE06, without phonons or spin–orbit coupling", "program": "dft", "known_error": "In our tests HSE06 left no gap in two magnets that are measured to have one of about 1 eV or more."}, "notes": ["The calculation keeps the crystal's symmetry, so it could miss a gap that needs orbitals or charges to order, or atoms to pair.", "The remaining notes are on the crystal's structure and ground state.", "A partly filled 5f shell has several states in r²SCAN, and a calculation can end in one that is up to 0.1 eV per atom above the lowest, with another gap and another ranking of the magnetic orders. In our tests, r²SCAN's volumes for metals with moments on plutonium ran from 6% too small to 10% too large.", "The ground state's moments on plutonium are the spins alone, without the orbital moments that spin–orbit coupling brings. The real moments on plutonium, and their order, may be quite different, and in many such metals they vanish.", "DFT can miss strong correlation in the 5f bands of plutonium, so the real states at the Fermi level may be quite different.", "r²SCAN can give a metal moments that are too large, or that the real one lacks, and can choose the wrong order."], "caution": "Some of these results are doubtful; see the notes after them.", "structure": {"origin_choice": 2, "cell": {"a": 3.961, "c": 9.014}, "sites": [["Pu", "2c", 0.25, 0.25, 0.3636], ["Ag", "2a", 0.75, 0.25, 0], ["As", "2c", 0.25, 0.25, 0.7952], ["O", "2b", 0.75, 0.25, 0.5]], "relaxed_in": "r²SCAN", "starting_structure": "a calculated one from the Open Quantum Materials Database"}, "values": {"band_gap_eV": 0.0}, "ground_state": {"method": "r²SCAN", "program": "dft", "energy_above_hull_meV_per_atom": 35, "band_gap_eV": 0.0, "band_gap_with_spin_orbit_eV": 0.0, "magnetic_order": "antiferromagnetic", "kind_of_order_is_decided_in_this_method": false}, "notes_on_the_results": {"notes": ["HSE06's state is the lower of two that were found with the d or f orbitals filled differently, by 1 meV per atom.", "The remaining notes are on the crystal's structure and ground state.", "The magnetic order is undecided, since the lowest states are too close to rank with confidence.", "In its magnetic order, a distortion shifts atoms by up to 0.01 Å, which is averaged out in the structure that is given.", "Spin–orbit coupling takes the ground state's density of states at the Fermi level from 0.38 to 0.50 per eV per atom."]}, "run_times": {"this_property": ["HSE06 single point with band energies, 3 runs (32 atoms, 16 k-points, bands at 10 k-points, spin-polarised): 55 min to 1.7 h each on 32 vCPUs (Intel Xeon), summing to 3.9 h.", "PBEsol+U single point, 4 runs (32 atoms, 4 k-points, spin-polarised): 17 s to 5.7 min each on 4 vCPUs, summing to 8.3 min.", "PBEsol+U search for the lowest filling of the orbitals (32 atoms, 4 k-points, spin-polarised, light settings): 5.5 min on 4 vCPUs (Intel Xeon).", "HSE06 single point with band energies, with its SCF unconverged, 2 runs (32 atoms, 16 k-points, bands at 10 k-points, spin-polarised): 5.2 to 6.5 min each on 32 vCPUs (AMD EPYC).", "Together these used 131 vCPU-hours."]}}